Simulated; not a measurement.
{"formula": "Sr3In4Sn2", "space_group": "C2/m", "property": "orbital make-up of the electronic states", "method": {"name": "r²SCAN, with Löwdin's projections of the states", "program": "our DFT code", "known_error": "In our tests on 61 crystals, our DFT code and VASP agreed within 0.05 eV on a centre and 1 point on a share nine times in ten, but another choice of orbitals often changes a share by 10 to 60% of itself, and typically moves a centre by 0.1 eV, or by 0.3 for an early metal's d and 0.7 for a metal's p."}, "notes": ["Our DFT code projects the states on free atoms' orbitals, made orthogonal by Löwdin's method, and our own script averages over energy, so counts and shares are approximate.", "A shell's centre is the mean energy of the middle 80% of its filled states, over all its element's atoms, and its marks are the means around their 10% and 90% points. Its count includes its share of the bonds, so a formally empty shell has one too.", "Energies are from the Fermi level, and states are counted down to −17 eV. A shell may have gaps between its marks, so its centre is a mean and needn't be a level. Weight in a distant band can pull a mark far out, and the centre too.", "Densities of states are of both spins, and are converged to about 5%, except beside narrow peaks and in dips. Those at the Fermi level are averaged over about 0.1 eV, so beside a steep edge they take in its tail.", "The rest of the states lies in shells that aren't named, such as most elements' outer s, or in no orbital, as between the atoms. Most metals' empty p shells aren't projected on, so their neighbours' counts and shares take in part of that weight.", "The empty d shell of Sr is projected on for the shares, and not for the counts.", "The d shell of Sr is wide enough to take in part of the neighbours' states, so its weight at the Fermi level can be too high.", "These states are calculated without spin–orbit coupling, which would split In 5p and Sn 5p."], "values": {"filled_shells": {"In 5s": {"electrons_per_atom": 1.2, "centre_eV": -6.05, "lower_mark_eV": -8.5, "upper_mark_eV": -2.7}, "In 5p": {"electrons_per_atom": 2.4, "centre_eV": -2.78, "lower_mark_eV": -6.9, "upper_mark_eV": -0.9}, "Sn 5s": {"electrons_per_atom": 1.4, "centre_eV": -7.67, "lower_mark_eV": -8.9, "upper_mark_eV": -4.2}, "Sn 5p": {"electrons_per_atom": 3.4, "centre_eV": -2.25, "lower_mark_eV": -5.5, "upper_mark_eV": -0.8}}, "states_at_the_fermi_level_per_eV_per_atom": 0.21, "mean_states_per_eV_per_atom_in_ranges_from_the_fermi_level": {"−1.5 to 0 eV": 0.38, "−0.3 to 0 eV": 0.15, "0 to 0.3 eV": 0.35, "0 to 1.5 eV": 0.49}, "shares_at_the_fermi_level_percent": {"In 5p": 34, "Sr 4d": 32, "In 5s": 12, "Sn 5p": 11, "Sn 5s": 5, "the rest": 7}, "states_at_the_fermi_level_per_eV_per_atom_of_its_element": {"Sr 4d": 0.2, "In 5s": 0.054, "In 5p": 0.16, "Sn 5s": 0.043, "Sn 5p": 0.11}}, "structure": {"cell": {"a": 12.585, "b": 4.835, "c": 9.601, "beta": 106.35}, "sites": [["Sr", "2a", 0, 0, 0], ["Sr", "4i", 0.3148, 0, 0.3517], ["In", "4i", 0.0021, 0, 0.3457], ["In", "4i", 0.2464, 0, 0.917], ["Sn", "4i", 0.387, 0, 0.7181]], "relaxed_in": "r²SCAN", "starting_structure": "a calculated one from the Alexandria database"}, "ground_state": {"method": "r²SCAN", "program": "our DFT code", "energy_above_hull_meV_per_atom": 27, "magnetic_order": "none"}, "notes_on_the_results": {"notes": ["Within 1.5 eV of the Fermi level the density of states, per eV and atom and averaged over about 0.1 eV, is highest (0.66) at +1.30 eV. Within 1.5 eV of the Fermi level it is lowest (0.14) at −0.15 eV."]}, "run_times": {"this_property": ["Our DFT code, r²SCAN single point with density of states, 2 runs (9 atoms, 256 k-points, 1,575-point k-mesh for the density of states): 52 to 62 s each on 16 vCPUs (AMD EPYC).", "Of these, the runs added for the analysis of the shells (methods run: r²SCAN) used 17 vCPU-minutes.", "Of these, the runs added for the analysis of the Fermi level (methods run: r²SCAN) used 14 vCPU-minutes.", "A calculation may also rest on runs that weren't added for it."]}}